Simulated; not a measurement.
{"formula": "Ca2Zn4AlGe3", "space_group": "P-4m2", "property": "electric field gradients and quadrupole couplings", "method": {"name": "r²SCAN", "program": "dft", "known_error": "In our tests on 74 crystals, 83 quadrupole couplings of various elements lay typically 10% from the measured ones, and within 25% four times in five, though small ones can be far off."}, "notes": ["The gradients are for atoms at rest. Vzz is the tensor's principal value of largest size. A coupling is the size of eQVzz/h, for the isotope's tabulated quadrupole moment Q (Stone, IAEA, INDC(NDS)-0833, 2021). A site's number counts its element's sites in the structure's order."], "caution": "Some of these results are doubtful; see the notes after them.", "values": {"sites": {"Ca": {"Vzz_1e21_V_per_m2": 1.16, "asymmetry": 0.63, "isotope": "43Ca", "quadrupole_coupling_size_MHz": 1.14, "highest_NQR_line_MHz": 0.235}, "Zn1": {"Vzz_1e21_V_per_m2": -2.22, "asymmetry": 0.0, "isotope": "67Zn", "quadrupole_coupling_size_MHz": 6.54, "highest_NQR_line_MHz": 1.96}, "Zn2": {"Vzz_1e21_V_per_m2": -2.61, "asymmetry": 0.0, "isotope": "67Zn", "quadrupole_coupling_size_MHz": 7.71, "highest_NQR_line_MHz": 2.31}, "Zn3": {"Vzz_1e21_V_per_m2": 2.91, "asymmetry": 0.56, "isotope": "67Zn", "quadrupole_coupling_size_MHz": 8.59, "highest_NQR_line_MHz": 2.44}, "Al": {"Vzz_1e21_V_per_m2": -3.2, "asymmetry": 0.0, "Vzz_axis": "along c", "isotope": "27Al", "quadrupole_coupling_size_MHz": 11.4, "highest_NQR_line_MHz": 3.41}, "Ge1": {"Vzz_1e21_V_per_m2": -6.42, "asymmetry": 0.0, "isotope": "73Ge", "quadrupole_coupling_size_MHz": 30.4, "highest_NQR_line_MHz": 5.07}, "Ge2": {"Vzz_1e21_V_per_m2": 0.93, "asymmetry": 0.83, "isotope": "73Ge", "quadrupole_coupling_size_MHz": 4.42, "highest_NQR_line_MHz": 0.694}}}, "structure": {"cell": {"a": 4.174, "c": 10.84}, "sites": [["Ca", "2g", 0, 0.5, 0.2437], ["Zn", "1a", 0, 0, 0], ["Zn", "1b", 0.5, 0.5, 0], ["Zn", "2g", 0, 0.5, 0.6398], ["Al", "1c", 0.5, 0.5, 0.5], ["Ge", "1d", 0, 0, 0.5], ["Ge", "2g", 0, 0.5, 0.8633]], "relaxed_in": "r²SCAN", "starting_structure": "a calculated one from the Alexandria database"}, "ground_state": {"method": "r²SCAN", "program": "dft", "energy_above_hull_meV_per_atom": 33, "magnetic_order": "none"}, "notes_on_the_results": {"notes": ["By Löwdin's projections, Al's p orbital along the axis of Vzz holds 1.15 electrons, and the two across it 0.73 each on average. These counts move charge from anions to cations, so they compare only between sites with like neighbours, and to about 0.03 electron. In our tests such counts followed large changes of a gradient, but not always those of about 10%.", "At Ca, Zn1, Zn2, Zn3, Ge1 and Ge2, a coarser mesh of k-points may change the gradient by up to a quarter, or by 0.04 × 10²¹ V/m² where it is small.", "Where the asymmetry is near 1, Vzz's sign and axis say little."]}, "run_times": {"this_property": ["r²SCAN single point with electric field gradients (10 atoms, 2,000 k-points): 22 s on 16 vCPUs (AMD EPYC).", "r²SCAN single point with electric field gradients (10 atoms, 968 k-points): 58 s on 4 vCPUs (AMD EPYC).", "r²SCAN single point (10 atoms, 432 k-points): 41 s on 4 vCPUs (AMD EPYC).", "Together these used 12 vCPU-minutes."]}}